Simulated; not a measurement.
{"formula": "YMg2", "space_group": "P6_3/mmc", "property": "phonon spectrum", "method": {"name": "harmonic phonons by finite displacements in r²SCAN", "program": "The DFT code for the forces and phonopy 4.13 for the interpolation, with our own scripts for the force constants and sums", "known_error": "In our tests on crystals that r²SCAN makes metals without moments, the entropy at 298 K was typically 2% from the measured one and at worst 13% too low (13 crystals), the highest optical frequency at Γ, without any longitudinal shift, typically 4% and at worst 14% (14), and the zone's boundary wasn't tested."}, "notes": ["The force constants are from frozen waves at 4 distinct wavevectors, on a superlattice that is at least 12 Å across.", "The electrons are smeared by 0.15 eV, which weakens any anomaly that comes from the Fermi surface.", "The sums over the modes are given whether or not the crystal survives to each temperature, and leave out anharmonicity, thermal expansion and the electrons' part.", "The k-points can move a metal's low modes far: in our tests a denser mesh raised one by half in one metal, and made a large imaginary one real in another.", "An instability that the Fermi surface causes between the calculated wavevectors could be missed, as could a weak one to a uniform strain.", "The Debye temperature is that of a Debye spectrum with the same mean frequency, and can lie far from the usual one, which rests on the sound waves.", "The dispersion's lines are in the reciprocal axes of the conventional cell, and run from Γ up to the wave that doubles the primitive cell. A point with * is interpolated, which is least sure for the lowest branches, and can make a real mode imaginary."], "values": {"has_imaginary_modes": false, "highest_frequency_cm-1": 324, "optical_frequencies_at_gamma_cm-1": [71, 71, 78, 90, 90, 103, 103, 103, 112, 144, 144, 144, 145, 145, 149, 149, 149, 149, 181, 181, 182, 182, 197, 213, 213, 220, 242, 242, 247, 247, 278, 315, 324], "frequencies_at_zone_boundary_cm-1": {"A": [45, 45, 45, 45, 77, 77, 99, 99, 100, 100, 100, 100, 144, 144, 144, 144, 149, 149, 160, 160, 160, 160, 160, 160, 201, 201, 201, 201, 245, 245, 245, 245, 255, 255, 321, 321], "M": [71, 73, 73, 81, 87, 89, 90, 95, 99, 100, 108, 110, 124, 135, 140, 144, 145, 166, 168, 179, 179, 182, 184, 188, 190, 191, 208, 212, 214, 221, 222, 234, 259, 275, 286, 297], "L": [74, 74, 76, 76, 86, 86, 95, 95, 96, 96, 102, 102, 137, 137, 148, 148, 154, 154, 156, 156, 179, 179, 190, 190, 196, 196, 209, 209, 218, 218, 227, 227, 264, 264, 294, 294]}, "dispersion_cm-1": {"(ζ, 0, 0)": {"ζ = 0": [0, 0, 0, 71, 71, 78, 90, 90, 103, 103, 103, 112, 144, 144, 144, 145, 145, 149, 149, 149, 149, 181, 181, 182, 182, 197, 213, 213, 220, 242, 242, 247, 247, 278, 315, 324], "ζ = 1/4*": [45, 45, 70, 72, 76, 88, 92, 93, 97, 102, 104, 111, 135, 137, 143, 145, 148, 152, 156, 161, 163, 180, 183, 183, 185, 193, 213, 216, 218, 230, 236, 243, 249, 276, 302, 312], "ζ = 1/2": [71, 73, 73, 81, 87, 89, 90, 95, 99, 100, 108, 110, 124, 135, 140, 144, 145, 166, 168, 179, 179, 182, 184, 188, 190, 191, 208, 212, 214, 221, 222, 234, 259, 275, 286, 297]}, "(ζ, ζ, 0)": {"ζ = 0": [0, 0, 0, 71, 71, 78, 90, 90, 103, 103, 103, 112, 144, 144, 144, 145, 145, 149, 149, 149, 149, 181, 181, 182, 182, 197, 213, 213, 220, 242, 242, 247, 247, 278, 315, 324], "ζ = 1/3*": [73, 76, 76, 79, 87, 87, 94, 94, 102, 106, 106, 109, 118, 141, 141, 158, 158, 160, 162, 162, 166, 182, 182, 188, 200, 200, 205, 211, 211, 219, 219, 248, 274, 276, 276, 278], "ζ = 1/2": [71, 73, 73, 81, 87, 89, 90, 95, 99, 100, 108, 110, 124, 135, 140, 144, 145, 166, 168, 179, 179, 182, 184, 188, 190, 191, 208, 212, 214, 221, 222, 234, 259, 275, 286, 297]}, "(0, 0, ζ)": {"ζ = 0": [0, 0, 0, 71, 71, 78, 90, 90, 103, 103, 103, 112, 144, 144, 144, 145, 145, 149, 149, 149, 149, 181, 181, 182, 182, 197, 213, 213, 220, 242, 242, 247, 247, 278, 315, 324], "ζ = 1/4*": [24, 24, 44, 62, 62, 82, 95, 95, 102, 102, 102, 107, 142, 142, 147, 147, 148, 149, 149, 151, 151, 171, 171, 180, 192, 192, 209, 209, 235, 243, 243, 246, 246, 271, 317, 323], "ζ = 1/2": [45, 45, 45, 45, 77, 77, 99, 99, 100, 100, 100, 100, 144, 144, 144, 144, 149, 149, 160, 160, 160, 160, 160, 160, 201, 201, 201, 201, 245, 245, 245, 245, 255, 255, 321, 321]}}, "density_of_states": {"bin_width_cm-1": 20, "percent_of_modes": [0, 0, 2, 9, 14, 8, 3, 16, 9, 9, 10, 6, 4, 4, 3, 2, 0]}, "mean_frequency_cm-1": 161, "mean_frequency_by_element_cm-1": {"Y": 92, "Mg": 195}, "debye_temperature_of_the_mean_frequency_K": 308, "widest_gap_cm-1": 6, "branch_groups": [{"branches": 12, "range_cm-1": [0, 112], "kinetic_energy_percent": {"Y": 92}}, {"branches": 24, "range_cm-1": [118, 324], "kinetic_energy_percent": {"Mg": 96}}], "zero_point_energy_meV_per_atom": 29.9, "vibrational_free_energy_meV_per_atom": {"50 K": 29, "100 K": 25, "200 K": 6, "298 K": -25, "600 K": -162, "1000 K": -403}, "vibrational_entropy_J_per_K_mol_atoms": {"50 K": 3.5, "100 K": 11.7, "200 K": 25.3, "298 K": 34.4, "600 K": 51.3, "1000 K": 64.0}, "isochoric_heat_capacity_J_per_K_mol_atoms": {"50 K": 7.5, "100 K": 16.3, "200 K": 22.1, "298 K": 23.6, "600 K": 24.6, "1000 K": 24.8}, "isochoric_specific_heat_at_298_K_J_per_g_K": 0.514, "mean_on_site_force_constant_N_per_m": {"Y": 48, "Mg": 58}, "rms_displacement_along_one_axis_at_298_K_Å": {"Y": 0.111, "Mg": 0.11}, "rms_displacement_along_one_axis_at_0_K_Å": {"Y": 0.047, "Mg": 0.063}, "rms_displacement_by_axis_at_298_K_Å": {"Y": {"c": 0.109, "perpendicular to c": 0.112}, "Mg": {"c": 0.11, "perpendicular to c": 0.11}}}, "structure": {"cell": {"a": 6.051, "c": 9.866}, "sites": [["Y", "4f", "1/3", "2/3", 0.0652], ["Mg", "2a", 0, 0, 0], ["Mg", "6h", 0.8291, 0.6582, 0.25]], "relaxed_in": "r²SCAN", "starting_structure": "a measured one from the Crystallography Open Database"}, "ground_state": {"method": "r²SCAN", "program": "dft", "energy_above_hull_meV_per_atom": 0, "magnetic_order": "none"}, "notes_on_the_results": {"notes": ["The zone's boundary is listed only where a wave doubles the cell. The softest mode there has 72% of its kinetic energy on Y and 28% on Mg, and moves the atoms mostly perpendicular to c. Y moves furthest."]}, "run_times": {"this_property": ["r²SCAN single point (12 atoms, 384 k-points): 22 s on 4 vCPUs (AMD EPYC).", "r²SCAN single point, 22 runs: from 25 s (12 atoms, 384 k-points) to 1.9 min (24 atoms, 192 k-points) on 16 vCPUs, summing to 24 min.", "phonopy, phonon spectrum and thermal properties from given force constants (12 atoms): 2 s on 4 vCPUs (AMD EPYC).", "phonopy, phonon density of states from given force constants (12 atoms): 1 s on 4 vCPUs (AMD EPYC).", "phonopy, phonon dispersion from given force constants (12 atoms): 2 s on 4 vCPUs (AMD EPYC).", "Together these used 6.4 vCPU-hours."]}}